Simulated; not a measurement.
{"formula": "ScFe6Ga6", "space_group": "Immm", "property": "surface energy and work function", "of": {"face": "(0 1 1)", "termination": "half a plane of Fe, with Ga at 0.95 Å beneath it as cut"}, "method": {"name": "r²SCAN on a slab", "program": "dft", "known_error": "In our r²SCAN tests on four faces of Fe and Ni, work functions were 0.25 to 1.0 eV too low, and Fe's mean surface energy matched measurement; other magnets' are untested."}, "notes": ["The slab was started in the crystal's magnetic order, and no other was tried at the face.", "The surface stress is rough: in our test on one face of a metal, it went from 0.8 to 1.9 N/m with the mesh and the thickness.", "The moments are sizes, for each element's outermost atoms, however deep those lie. Each is within a sphere whose radius is about 0.4 of its atom's shortest bond, so a change in that bond at the face changes the value by that alone.", "The cut leaves half of one plane on each side, and a face that ends in a whole plane can have very different values.", "The cut breaks 26.7 Fe–Ga (2.53 to 2.57 Å), 26.7 Ga–Ga (2.71 to 3.18 Å), 6.7 Fe–Fe (2.48 Å) and 6.7 Sc–Fe (3.25 Å) bonds per nm², for the two new faces together.", "The slab is bare and stoichiometric. A learned potential (PET-OMat) chose its cut and starting positions, from which r²SCAN relaxed it. A reconstruction may have been missed, and no other thickness was tried.", "The remaining notes are on the crystal's structure and ground state.", "r²SCAN can give a metal moments that are too large, or that the real one lacks, and can choose the wrong order."], "structure": {"cell": {"a": 4.974, "b": 8.453, "c": 8.561}, "sites": [["Sc", "2a", 0, 0, 0], ["Fe", "4h", 0, 0.2571, 0.5], ["Fe", "8k", 0.25, 0.25, 0.25], ["Ga", "4g", 0, 0.3278, 0], ["Ga", "4i", 0, 0, 0.3416], ["Ga", "4j", 0.5, 0, 0.1791]], "relaxed_in": "r²SCAN", "starting_structure": "a measured one from the Crystallography Open Database", "slab": {"atoms": 52, "thickness_A": 12.0, "surface_cell": {"a": 4.97, "b": 12.03, "gamma": 90.0}}}, "values": {"surface_energy_J_per_m2": 1.9, "work_function_eV": 4.22, "tensile_surface_stress_averaged_over_directions_N_per_m": 1.2, "outer_atoms_move_out_from_slab_middle_A": {"Fe": -0.14}, "moment_within_spheres_of_topmost_atoms_μB": {"Fe": 2.92}, "their_moment_within_spheres_in_the_crystal_μB": {"Fe": 2.41}}, "ground_state": {"method": "r²SCAN", "program": "dft", "energy_above_hull_meV_per_atom": 0, "magnetic_order": "ferromagnetic"}, "notes_on_the_results": {"notes": ["Another cut of this face gives 1.9 J/m², as the mean of its two sides."]}, "run_times": {"this_property": ["The learned potential PET-OMat, first guess at the structure, which DFT may not use (13 atoms): 7 s on 4 vCPUs (Intel Xeon).", "The learned potential PET-OMat, screening and relaxations of candidate slabs, 3 runs (at most 96 atoms): from 84 s (1 face) to 1.9 min (12 faces) on 16 vCPUs, summing to 4.7 min.", "r²SCAN relaxation in a fixed cell (39 atoms, 40 k-points, spin-polarised, cell with vacuum, 5 steps): 92 s on 16 vCPUs (AMD EPYC).", "r²SCAN single point, 3 runs (spin-polarised): from 88 s (13 atoms, 1,232 k-points) to 3.0 min (26 atoms, 605 k-points) on 16 vCPUs, summing to 6.8 min.", "r²SCAN single point (13 atoms, 1,296 k-points, spin-polarised): 5 s on one H100 GPU.", "r²SCAN relaxation in a fixed cell, 3 runs (spin-polarised, cell with vacuum): from 85 s (26 atoms, 64 k-points, 4 steps) to 2.6 min (52 atoms, 24 k-points, 5 steps) on 16 vCPUs (AMD EPYC), summing to 5.8 min.", "r²SCAN single point, 4 runs (spin-polarised): from 53 s (13 atoms, 11×11×11 k-mesh) to 3.4 min (52 atoms, 55 k-points, cell with vacuum) on 16 vCPUs (AMD EPYC), summing to 9.2 min.", "Together these used 7.5 vCPU-hours and 5 s of an H100.", "These runs were for 4 cuts of its faces together."]}}